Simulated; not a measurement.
{"formula": "BaAgCrTe3", "space_group": "P2_1/m", "property": "refractive index and optical absorption", "method": {"name": "r²SCAN+rVV10 by independent particles, moved to HSE06's gap, without excitons, local fields, phonons or spin–orbit coupling", "program": "dft", "known_error": "In our test on PbTe, whose gap spin–orbit coupling nearly closes, this method falsely made it a solar cell of 28% efficiency."}, "notes": ["Spin–orbit coupling, which is left out, may change the gap and this spectrum.", "HSE06 can open a false gap in a magnetic chalcogenide, pnictide or intermetallic compound of V, Cr, Fe, Co or Ni that is really a metal, or make a real gap far too wide: in one of our tests three times the measured one.", "The onsets share the error of HSE06's gap. In our tests on 44 magnetic insulators of 3d metals, HSE06 missed the measured gap, mostly an edge of absorption, by 0.7 eV on average, and was usually too wide.", "The remaining notes are on the crystal's structure and ground state.", "The ground state's band edges weren't searched for again with spin–orbit coupling, so its gap with that may be too wide. The ground state's two gaps alone don't show whether spin–orbit coupling has inverted the bands.", "r²SCAN+rVV10 can choose the wrong magnetic order, or give one to a crystal that really has none."], "caution": "Some of these results are doubtful; see the notes after them.", "values": {"refractive_index_at_long_wavelengths": 3.33, "electronic_permittivity": 11.1, "refractive_index_at_589_nm": 3.35, "refractive_index_at_589_nm_by_polarisation": {"along b": 3.11, "at 14° from c": 3.23, "at 31° from a": 3.7}, "birefringence_at_long_wavelengths": 0.308, "birefringence_at_589_nm": 0.597, "abbe_number": null, "onset_of_direct_absorption_at_1_per_μm_eV": 0.95, "onset_above_band_gap_eV": 0.34, "onset_of_direct_absorption_at_10_per_μm_eV": 1.49, "direct_absorption_at_589_nm_per_μm": 20, "efficiency_of_an_ideal_solar_cell_0.5_μm_thick_by_direct_absorption_percent": 16.1}, "structure": {"cell": {"a": 8.261, "b": 4.329, "c": 10.09, "beta": 106.98}, "sites": [["Ag", "2e", 0.0736, 0.25, 0.0906], ["Ba", "2e", 0.2256, 0.25, 0.7776], ["Cr", "2e", 0.6749, 0.25, 0.6494], ["Te", "2e", 0.1109, 0.25, 0.376], ["Te", "2e", 0.5459, 0.25, 0.3689], ["Te", "2e", 0.7158, 0.25, 0.94]], "relaxed_in": "r²SCAN+rVV10", "starting_structure": "a calculated one from the Open Quantum Materials Database"}, "ground_state": {"method": "r²SCAN+rVV10", "program": "dft", "energy_above_hull_meV_per_atom": 29, "magnetic_order": "antiferromagnetic"}, "notes_on_the_results": {"notes": ["Spin–orbit coupling takes much of r²SCAN+rVV10's gap, so this spectrum, which lacks it, may be far from the real one.", "Every transition is moved up by 0.32 eV, which makes the least direct gap 0.61 eV, as in HSE06. That is also its band gap.", "The transition across r²SCAN+rVV10's least direct gap is forbidden or nearly so: its Kane energy 2|p|²/m is under 0.01 eV. The first transition at that point whose mean Kane energy is 1 eV or more lies 1.85 eV higher.", "Direct absorption that is under 1 per μm, but can still matter in a thick piece, begins at the least direct gap of 0.61 eV.", "Some polarisation reaches 1 per μm at 0.82 eV, and at 1.21 eV all of them do, a spread of 0.38 eV. The first polarisation lies along b and the last at 12° from a, 90° apart.", "Up to 8 eV, the mean ε₂, smoothed by 0.1 eV, has peaks of 7.4 at 1.8 eV and 10 at 4.9 eV.", "Light of 589 nm lies above the direct gap, so the index there is the real part of a complex one, which we haven't tested and which can change fast with the wavelength. The mean index doesn't rise from 656 nm to 486, where it is 3.40 and 3.37, so it has no Abbe number.", "Sunlight (AM1.5G) offers 61.8 mA/cm² above the band gap of 0.61 eV, of which a film 500 nm thick on a mirror, with no reflection at its front, absorbs 51.7. With only the radiative loss of a perfect absorber with that gap, a film's efficiency would be 16.1%. That is as uncertain as the absorption near the edge.", "The shift exceeds the gap that it corrects, so the strength of the absorption near the edge is uncertain. Where that absorption is strong, the index is uncertain too, even at long wavelengths. In a magnet one shift for all transitions is crude, and those within an ion's own shell, which colour many such crystals, are missing. If p, d or f levels of Te form a band edge, spin–orbit coupling mixes them, which can brighten a weak or forbidden transition, though not one that parity forbids, and can shrink the spread between polarisations.", "The remaining notes are on the crystal's structure and ground state.", "Calculated moments can open a gap as narrow as this crystal's in one that is really a metal, as r²SCAN's do in TaSe₂, though a real gap may also be wider."]}, "run_times": {"this_property": ["HSE06 single point with band energies, 3 runs (24 atoms, 15 k-points, spin-polarised): from 69 s (bands at 8 k-points) to 99 s (bands at 7 k-points) on 32 vCPUs (AMD EPYC), summing to 4.0 min.", "PBEsol+U single point, 6 runs (24 atoms, 6 k-points, spin-polarised): 17 to 23 s each on 4 vCPUs (AMD EPYC), summing to 2.0 min.", "PBEsol+U search for the lowest filling of the orbitals (24 atoms, 6 k-points, spin-polarised, light settings): 23 s on 4 vCPUs (AMD EPYC).", "r²SCAN+rVV10 single point with independent-particle optics (24 atoms, 60 k-points, 30-point k-mesh for the optics, 344 bands, k·p interpolation between the k-points, spin-polarised): 2.5 min on 16 vCPUs (AMD EPYC).", "r²SCAN+rVV10 single point with independent-particle optics (24 atoms, 60 k-points, 1 k-point for the optics, 71 empty bands, spin-polarised): 2.5 min on 16 vCPUs (AMD EPYC).", "Together these used 3.6 vCPU-hours."]}}